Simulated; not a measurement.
{"formula": "Cs4Ce3AgS8", "space_group": "R-3m", "property": "Bader charges", "method": {"name": "r²SCAN+rVV10, with Bader's analysis of the density", "program": "our DFT code", "known_error": "In our tests on over 100 crystals, our DFT code's and VASP's mean charges of an element differed by 0.01 e in the median, and by about 0.3 e at most, in perchlorates, where our DFT code's match a calculation with all the electrons."}, "notes": ["Sites are numbered by element in the order of the structure's list, and are given only where an element's atoms differ by 0.05 e or more.", "A Bader charge is not an oxidation state: in a salt it's usually smaller, and in an alloy it also counts how the atoms share the space.", "Our own script averages the atoms' charges, and gives any maximum of the density on a bond between two like atoms of a non-metal or metalloid to those atoms.", "Electrons between the atoms, as in an electride, count as an atom's unless the density has a maximum there.", "The remaining notes are on the crystal's structure and ground state.", "r²SCAN leaves the 4f electron of trivalent Ce at the Fermi level, which can make an insulator a metal. A partly filled 4f shell has several states in r²SCAN, and a calculation can end in one that is up to 0.1 eV per atom above the lowest.", "r²SCAN+rVV10 can give a metal moments that are too large, or that the real one lacks, and can choose the wrong order."], "caution": "The crystal's structure or ground state is in some doubt; see the notes after the results.", "values": {"mean_charges_e": {"Cs": 0.79, "Ag": 0.5, "Ce": 1.96, "S": -1.19}, "charges_of_unlike_sites_e": {"S1": -1.24, "S2": -1.18}, "mean_basin_volumes_Å3": {"Cs": 35.8, "Ag": 21.1, "Ce": 19.2, "S": 31.5}}, "structure": {"cell": {"a": 8.269, "c": 24.013}, "sites": [["Cs", "3a", 0, 0, 0], ["Cs", "9e", 0.5, 0, 0], ["Ag", "3b", 0, 0, 0.5], ["Ce", "9d", 0.5, 0, 0.5], ["S", "6c", 0, 0, 0.2293], ["S", "18h", 0.16, 0.84, 0.1055]], "relaxed_in": "r²SCAN+rVV10", "starting_structure": "a calculated one from the Alexandria database"}, "ground_state": {"method": "r²SCAN+rVV10", "program": "our DFT code", "energy_above_hull_meV_per_atom": 63, "magnetic_order": "ferromagnetic", "kind_of_order_is_decided_in_this_method": false}, "notes_on_the_results": {"notes": ["The remaining notes are on the crystal's structure and ground state.", "The magnetic order is undecided, since the lowest states are too close to rank with confidence.", "The ground state's Fermi level lies less than 0.1 eV below a gap of about 0.4 eV, with 2 holes between them for every 16 atoms."]}, "run_times": {"this_property": ["Our DFT code, r²SCAN+rVV10 single point with Bader charges (16 atoms, 8×8×8 k-mesh, spin-polarised): 5.7 min on 16 vCPUs (Intel Xeon)."]}}